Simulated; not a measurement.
{"formula": "HgCd2S3", "space_group": "Cc", "property": "Seebeck coefficient against doping and temperature", "of": {"carriers": "electrons"}, "method": {"name": "Boltzmann equation at a constant relaxation time, on r²SCAN's bands with spin–orbit coupling and without rVV10", "program": "The DFT code and BoltzTraP2 26.3.1", "known_error": "In our tests on 18 doped crystals with gaps under 1 eV in r²SCAN, it missed 76 measured coefficients by 24 μV/K in the median, and nine in ten by under 100."}, "notes": ["BoltzTraP2 interpolated the bands from 448 k-points that symmetry leaves distinct, and misses further points near the edges by about 2 meV.", "Each mass is that of one parabolic band with as many electrons and the same conductivity or Seebeck coefficient. Those are of the electrons alone, and count the undoped crystal's own among them.", "The values without an axis are for grains of all orientations side by side. In so low a symmetry the axes are the conductivity's principal ones, which are found anew at each doping and temperature.", "While one sign of carrier conducts, the coefficient depends on how the relaxation time changes with energy, and not on its length. The second set of values has scattering in proportion to the density of states, which in doped crystals missed measurements by more, nearly always falling short, and sometimes had the wrong sign.", "The highest power factor is sought among the dopings of 10¹⁷ to 10²¹ per cm³ that give the coefficient the carriers' own sign, and leave the Fermi level within 0.5 eV of the gap.", "Doping only moves the Fermi level in the static crystal's bands, which is crude at 10²¹ per cm³. Phonon drag and polarons are left out, and whether the crystal can be so doped or so heated isn't calculated.", "The remaining notes are on the crystal's structure and ground state.", "Without spin–orbit coupling, a narrow gap in r²SCAN+rVV10 of a compound of Sb, Te, Hg or Tl can be too wide as well as too narrow."], "caution": "Some of these results are doubtful; see the notes after them.", "values": {"net_doping_per_cm3": [1e+18, 1e+19, 1e+20, 1e+21], "seebeck_coefficient_microvolt_per_K": {"300 K": [-222, -77, -23, null], "600 K": [-314, -141, -47, null], "900 K": [-368, -190, -70, null]}, "seebeck_coefficient_with_scattering_by_density_of_states_microvolt_per_K": {"300 K": [-169, -40, -4, null], "600 K": [-252, -85, -9, null], "900 K": [-304, -125, -17, null]}, "seebeck_coefficient_by_axis_microvolt_per_K": {"best conducting": {"300 K": [-222, -77, -23, null], "600 K": [-314, -141, -47, null], "900 K": [-368, -190, -70, null]}, "second": {"300 K": [-222, -77, -23, null], "600 K": [-314, -141, -47, null], "900 K": [-368, -190, -70, null]}, "third": {"300 K": [-222, -77, -23, null], "600 K": [-314, -140, -46, null], "900 K": [-368, -190, -69, null]}}, "conductivity_over_relaxation_time_1e18_per_ohm_m_s": {"300 K": [0.22, 1.9, 12, null], "600 K": [0.2, 1.8, 12, null], "900 K": [0.18, 1.7, 12, null]}, "conductivity_over_relaxation_time_by_axis_1e18_per_ohm_m_s": {"best conducting": {"300 K": [0.23, 2.0, 12, null], "600 K": [0.2, 1.8, 12, null], "900 K": [0.18, 1.7, 12, null]}, "second": {"300 K": [0.22, 1.9, 12, null], "600 K": [0.2, 1.8, 12, null], "900 K": [0.18, 1.7, 12, null]}, "third": {"300 K": [0.22, 1.9, 12, null], "600 K": [0.2, 1.8, 12, null], "900 K": [0.18, 1.7, 12, null]}}, "undoped_seebeck_coefficient_microvolt_per_K": {"600 K": -534, "900 K": -336}, "undoped_seebeck_coefficient_with_scattering_by_density_of_states_microvolt_per_K": {"600 K": -744, "900 K": -482}, "undoped_seebeck_coefficient_by_axis_microvolt_per_K": {"best conducting": {"600 K": -524, "900 K": -332}, "second": {"600 K": -537, "900 K": -336}, "third": {"600 K": -541, "900 K": -342}}, "undoped_conductivity_over_relaxation_time_1e18_per_ohm_m_s": {"600 K": 0.0007, "900 K": 0.025}, "undoped_conductivity_over_relaxation_time_by_axis_1e18_per_ohm_m_s": {"best conducting": {"600 K": 0.00071, "900 K": 0.026}, "second": {"600 K": 0.0007, "900 K": 0.025}, "third": {"600 K": 0.00069, "900 K": 0.025}}, "undoped_carriers_of_each_sign_per_cm3": {"600 K": 3000000000000000.0, "900 K": 1.2e+17}, "fermi_level_above_the_conduction_band_bottom_eV": {"300 K": [0.01, 0.13, 0.47, null], "600 K": [-0.05, 0.11, 0.46, null], "900 K": [-0.14, 0.07, 0.44, null]}, "conductivity_mass_in_electron_masses": {"300 K": [0.13, 0.15, 0.23, null], "600 K": [0.14, 0.16, 0.23, null], "900 K": [0.16, 0.17, 0.24, null]}, "seebeck_mass_in_electron_masses": {"300 K": [0.12, 0.12, 0.17, null], "600 K": [0.12, 0.13, 0.17, null], "900 K": [0.13, 0.14, 0.17, null]}, "highest_power_factor_over_relaxation_time_1e10_W_per_m_K2_s": {"300 K": 1.3, "600 K": 3.6, "900 K": 6.5}, "doping_at_that_power_factor_per_cm3": {"300 K": 3e+18, "600 K": 1e+19, "900 K": 2e+19}, "seebeck_coefficient_at_that_power_factor_microvolt_per_K": {"300 K": -134, "600 K": -134, "900 K": -133}, "gap_of_these_bands_eV": 0.93}, "structure": {"cell": {"a": 7.182, "b": 12.436, "c": 7.188, "beta": 109.53}, "sites": [["Hg", "4a", 0, 0.0841, 0], ["Cd", "4a", 0.0001, 0.25, 0.5002], ["Cd", "4a", 0.4985, 0.0829, 0.5002], ["S", "4a", 0.3729, 0.4159, 0.123], ["S", "4a", 0.3739, 0.2483, 0.6266], ["S", "4a", 0.3774, 0.0837, 0.1266]], "relaxed_in": "r²SCAN+rVV10", "starting_structure": "a calculated one from the Alexandria database"}, "ground_state": {"method": "r²SCAN+rVV10", "program": "dft", "energy_above_hull_meV_per_atom": 18, "magnetic_order": "none"}, "notes_on_the_results": {"notes": ["The bands have a gap of 0.93 eV, against a gap of 0.95 eV without spin–orbit coupling.", "Within 0.3 eV of their bottom, the conduction bands have minima at Γ (one valley).", "The undoped values hang on the gap, and the coefficient above all on the assumption that electrons and holes have the same relaxation time. At 600 K they hold only for a perfect crystal, since a real one's defects can outnumber so few carriers. At 600 K the coefficient can be tens of μV/K off, since the sums count no state over 18 kT from the Fermi level. At 300 K the gap is too wide for the sums to give them.", "A null Seebeck coefficient at one doping is where the Fermi level would lie over 0.5 eV beyond the gap, which wasn't calculated."]}, "run_times": {"this_property": ["r²SCAN single point, 2 runs (12 atoms): 10 s (32 k-points) and 32 s (135 k-points) on 4 vCPUs (AMD EPYC).", "r²SCAN single point with band energies (12 atoms, 84 k-points, bands at 150 k-points): 22 s on 16 vCPUs (AMD EPYC).", "r²SCAN single point with band energies (12 atoms, 84 k-points, bands at 5 k-points): 33 s on 4 vCPUs (AMD EPYC).", "r²SCAN+SOC single point with band energies, 4 runs (12 atoms, 4×4×4 k-mesh): from 38 s (bands at 34 k-points) to 2.5 min (bands at 221 k-points) on 16 vCPUs (AMD EPYC), summing to 6.0 min.", "BoltzTraP2, band interpolation and Boltzmann transport (12 atoms, 14 bands, 448 irreducible k-points): 22 s on 4 vCPUs (AMD EPYC).", "BoltzTraP2, band interpolation and search for valleys (12 atoms, 14 bands, 448 irreducible k-points): 17 s on 4 vCPUs (AMD EPYC).", "Together these used 1.8 vCPU-hours."]}}